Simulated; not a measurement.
{"reaction": "Pt(CO)3(CNMe) → Pt(CO)3 + CNMe", "what": "Loss of CNMe from tricarbonyl(methyl isocyanide)platinum as a neutral molecule, in the gas", "ligands": {"CO": "carbonyl", "CNMe": "methyl isocyanide"}, "about": "Each species is calculated as one uncharged molecule in vacuum, in its lowest form found, whatever its form in a real solid, liquid or vapour. Molecules are chosen to fill series, and some have never been made.", "series": ["Loss of L from Pt(CO)3L as a neutral molecule, in the gas"], "method": {"program": "The DFT code, in Gaussian basis sets, with all electrons and scalar relativity (X2C).", "structures": "Shapes, conformers and spins were searched with the learned potential OrbMol-v2. The lowest few of each spin were then relaxed in PBE0-D3(BJ), which also gave the harmonic vibrations. That used x2c-TZVPPall on C and H, and the energies' basis on other atoms.", "energies": "Single points on those structures, each with a search for lower electronic states, in x2c-TZVPPall (quadruple zeta from K on) with added diffuse functions, and with no counterpoise correction. Open shells are unrestricted, and so is a singlet where that lowers it. Each species has the spin that is lowest in ωB97M-V, which is the main method. ωB97M(2) is a double hybrid.", "CCSD(T)": "On restricted Hartree–Fock orbitals, in x2c-TZVPPall, plus MP2's change on going to x2c-QZVPPall with added diffuse functions. Hf to Hg instead have cc-pwCVTZ-PP and cc-pwCVQZ-PP, with core potentials. The valence is correlated, with any shells just under it, and the rest is frozen. It isn't extrapolated to a complete basis.", "thermal_terms": "An ideal gas at 1 bar, of rigid rotors with PBE0-D3(BJ)'s unscaled harmonic vibrations. The entropy of modes under about 100 cm⁻¹ is damped by Grimme's formula. Only one conformer counts, so entropies and free energies of floppy molecules are rough. All the methods share these terms, and the spin–orbit shift.", "charges_and_bond_orders": "Intrinsic charges and spin populations come from the DFT code's own form of intrinsic atomic orbitals, and bond orders are Wiberg–Mayer indices in similar orbitals.", "spin_orbit_coupling": "Its shift is that of self-consistent two-component PBE0, in a triple-zeta basis with spin–orbit core potentials on heavy atoms. A light degenerate radical has its first-order lowering instead, and a free F, Cl or Br atom has its hydride's shift plus that lowering (an atom's from the DFT code's built-in PBE atom)."}, "check_against_measurements": "This reaction counts as unchecked, as the check had too few cases like it. On 25 measured binding enthalpies of neutral ligands (mostly CO on transition metals, and amines and ethers on group 13), ωB97M-V is off by a mean of 13 kJ/mol (12%), and misses the marks that were set beforehand.", "check_of_the_search": "Of 139 random reactions that were searched again, with 2.5 times the effort and other random starts, 0 of 263 species and 2 of 32 saddles came out over 4 kJ/mol lower. The largest fall in a barrier was 41 kJ/mol (13%). The reaction enthalpies moved by a mean of 0.1 kJ/mol (0.04%). That leaves out 1 whose repeat hadn't ended.", "products_less_reactants": {"enthalpy_at_298_K_kJ_per_mol": {"ωB97M-V": 62.6, "PBE0-D3(BJ)": 79.1, "r²SCAN-D4": 84.6, "ωB97M(2)": 79.6, "CCSD(T)": 66.9}, "agreement": "The 5 values agree on its sign. They span 22 kJ/mol, or 35% of ωB97M-V's.", "its_parts_kJ_per_mol": {"ωB97M-V electronic energy": 67.8, "spin–orbit shift": 1.0, "PBE0-D3(BJ) zero-point energy": -5.3, "heating to 298 K": -0.8}, "PBE0-D3(BJ)_entropy_at_298_K_J_per_mol_K": 139, "ωB97M-V_Gibbs_energy_at_1_bar_kJ_per_mol": {"298 K": 21, "500 K": -10, "700 K": -40}, "D3(BJ)_dispersion's_part_of_PBE0's_value_kJ_per_mol": 9.2}, "the_broken_bond_in_PBE0-D3(BJ)": {"ligand": "CNMe", "distances_Å": {"Pt–C": 2.012}, "bond_order": 0.51, "relaxed_force_constant_N_per_m": 172, "ligand's_intrinsic_charge_e": -0.06, "ligand's_Bader_charge_e": 0.06, "electronic_energy_to_part_the_unrelaxed_fragments_kJ_per_mol": 155, "their_relaxation_afterwards_kJ_per_mol": {"the rest": -71, "the ligand": 0}}, "ceilings_on_the_rate": {"method": "A rough ceiling, as no path was searched: the equilibrium constant, times the rate at which the two products would rejoin if every collision of hard spheres 5 Å across did so, and at most kT/h. A barrier to rejoining, a change of spin or the need to line up makes the real rate lower, perhaps by powers of ten. It's the forward rate alone, in the high-pressure limit, so a small molecule at a reactor's pressure can be far slower, and a surface far faster. The rates aren't checked against measurements, and an error of 10 kJ/mol changes one 8-fold at 300 °C. The methods share their entropies, whose error can be tenfold too, and isn't in the spread.", "200 °C": {"log10_of_the_rate_per_s": {"ωB97M-V": 10.4, "PBE0-D3(BJ)": 8.6, "r²SCAN-D4": 8.0, "ωB97M(2)": 8.6, "CCSD(T)": 10.0}, "spread_across_methods_in_powers_of_ten": 2.4, "in_ωB97M-V": {"set_by": "the products' parting", "ΔH_kJ_per_mol": 60, "log10_of_the_prefactor_of_exp(−ΔH/RT)_per_s": 17.1}}, "300 °C": {"log10_of_the_rate_per_s": {"ωB97M-V": 11.7, "PBE0-D3(BJ)": 10.2, "r²SCAN-D4": 9.7, "ωB97M(2)": 10.1, "CCSD(T)": 11.3}, "spread_across_methods_in_powers_of_ten": 2.0, "in_ωB97M-V": {"set_by": "the products' parting", "ΔH_kJ_per_mol": 59, "log10_of_the_prefactor_of_exp(−ΔH/RT)_per_s": 17.0}}, "400 °C": {"log10_of_the_rate_per_s": {"ωB97M-V": 12.5, "PBE0-D3(BJ)": 11.3, "r²SCAN-D4": 10.8, "ωB97M(2)": 11.2, "CCSD(T)": 12.2}, "spread_across_methods_in_powers_of_ten": 1.7, "in_ωB97M-V": {"set_by": "the products' parting", "ΔH_kJ_per_mol": 57, "log10_of_the_prefactor_of_exp(−ΔH/RT)_per_s": 17.0}}}, "species": [{"species": "Pt(CO)3(CNMe)", "name": "tricarbonyl(methyl isocyanide)platinum", "formula": "C5H3NO3Pt", "spin": "singlet", "starts_relaxed": {"by the learned potential": 32, "by DFT, until clearly higher": 1}, "in_PBE0-D3(BJ)": {"bonds_to_the_centre": [{"ligand": "CO", "count": 3, "distances_Å": {"Pt–C": 1.935}, "bond_order": 0.73, "relaxed_force_constant_N_per_m": 229, "ligand's_intrinsic_charge_e": -0.26}, {"ligand": "CNMe", "count": 1, "distances_Å": {"Pt–C": 2.012}, "bond_order": 0.51, "relaxed_force_constant_N_per_m": 172, "ligand's_intrinsic_charge_e": -0.06}], "angles_degrees": {"C–Pt–C": [108, 111]}, "centre's_charge_e": {"intrinsic": 0.85, "Bader": 0.33}, "dipole_moment_D": 6.01, "highest_filled_level_eV": -6.88, "orbital_gap_eV": 6.33, "zero_point_energy_kJ_per_mol": 185.6, "entropy_at_298_K_J_per_mol_K": 475, "strongest_harmonic_infrared_bands_[cm⁻¹,km/mol]": [[353, 139], [506, 60], [2111, 2321], [2155, 560], [2301, 658]], "atoms_Å": "Pt 0.000 0.000 0.000; C 0.250 1.758 -0.769; O 0.415 2.794 -1.211; C -0.074 0.083 1.932; O -0.099 0.140 3.068; C 1.374 -1.226 -0.596; O 2.197 -1.934 -0.937; C -1.770 -0.704 -0.648; N -2.791 -1.109 -1.021; C -4.029 -1.601 -1.474; H -4.475 -0.892 -2.172; H -3.885 -2.557 -1.978; H -4.703 -1.741 -0.628"}}, {"species": "Pt(CO)3", "name": "tricarbonylplatinum", "formula": "C3O3Pt", "spin": "singlet", "starts_relaxed": {"by the learned potential": 16, "by DFT, until clearly higher": 4}, "in_PBE0-D3(BJ)": {"bonds_to_the_centre": [{"ligand": "CO", "count": 3, "distances_Å": {"Pt–C": 1.922}, "bond_order": 0.76, "relaxed_force_constant_N_per_m": 251, "ligand's_intrinsic_charge_e": -0.17}], "angles_degrees": {"C–Pt–C": [120]}, "centre's_charge_e": {"intrinsic": 0.5, "Bader": 0.29}, "dipole_moment_D": 0.0, "highest_filled_level_eV": -7.8, "orbital_gap_eV": 4.86, "zero_point_energy_kJ_per_mol": 61.3, "entropy_at_298_K_J_per_mol_K": 369, "strongest_harmonic_infrared_bands_[cm⁻¹,km/mol]": [[377, 198], [469, 6], [523, 27], [2130, 2615]], "atoms_Å": "Pt 0.000 0.000 0.000; C 0.882 -1.120 -1.288; O 1.405 -1.782 -2.048; C 0.048 1.911 -0.196; O 0.077 3.040 -0.310; C -0.927 -0.791 1.485; O -1.476 -1.261 2.361"}}, {"species": "CNMe", "name": "methyl isocyanide", "formula": "C2H3N", "smiles": "[C-]#[N+]C", "spin": "singlet"}], "run_times": ["search over shapes, conformers and spins, with the learned potential OrbMol-v2, 3 runs (6 to 13 atoms): 15 to 70 s each on 4 vCPUs (AMD EPYC, Intel Xeon).", "PBE0-D3(BJ) relaxations and vibrations, in the DFT code (13 atoms): 447 s on 8 vCPUs (AMD EPYC).", "single points in four functionals, with PBE0's charges and bond orders, in the DFT code (13 atoms): 144 s on 8 vCPUs (AMD EPYC).", "PBE0-D3(BJ) relaxations and vibrations, in the DFT code, 2 runs (6 to 7 atoms): 20 to 726 s each on 4 vCPUs (AMD EPYC).", "single points in four functionals, with PBE0's charges and bond orders, in the DFT code, 2 runs (6 to 7 atoms): 32 to 111 s each on 4 vCPUs (AMD EPYC).", "PBE0 single points without and with spin–orbit coupling, in the DFT code (13 atoms): 21 s on 8 vCPUs (AMD EPYC).", "CCSD(T) in a triple-zeta basis, and MP2 in a quadruple-zeta one, in the DFT code, 2 runs (7 to 13 atoms): 72 to 573 s each on 16 vCPUs (AMD EPYC).", "PBE0 single points without and with spin–orbit coupling, in the DFT code, 2 runs (6 to 7 atoms): 3 to 13 s each on 4 vCPUs (AMD EPYC).", "CCSD(T) in a triple-zeta basis, and MP2 in a quadruple-zeta one, in the DFT code (6 atoms): 10 s on 4 vCPUs (AMD EPYC).", "PBE0-D3(BJ) single points of the two unrelaxed fragments, in the DFT code (7 atoms): 14 s on 4 vCPUs (AMD EPYC)."]}